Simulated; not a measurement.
{"material": "amorphous Sb₃₄Ge₁₈Se₂₅Te₂₃", "family": "selector and phase-change alloys", "design": {"base": "Sb", "second": "Te", "second_percent": 23, "third": "Ge", "third_percent": 18, "fourth": "Se", "fourth_percent": 25}, "nominal_atomic_percent": {"Ge": 18.0, "Sb": 34.0, "Se": 25.0, "Te": 23.0}, "method": "One cell of this glass, which learned potentials quenched from the melt and DFT then relaxed. One cell's values scatter about the glass's. The melts were cooled under a load, which was chosen to bring six trial glasses near their measured densities. So fast a quench leaves more disorder than a real glass has, and the composition may really crystallise or unmix. VASP then calculated the cells in r²SCAN+rVV10 at one k-point, without spin. A cell counts as relaxed if no force is over 0.15 eV/Å. A learned potential proposes how the ions follow a strain or a field, and directions in which it slides are pinned. That can leave one cell's modulus a fifth too high. The moduli are Voigt's averages, an upper bound. Neighbours are counted within 0.4 Å of the sum of their covalent radii but not across four-membered rings, and their means are over the atoms. The mean bond length averages each kind of bond's median. The formation energy is from the elements' crystals and molecules, whose runs had their own cutoff and k-meshes, with no correction. The electrons' responses are plain r²SCAN's. The spectrum is of independent electrons on a finer mesh, with the empty bands raised by HSE06's shift. Tauc's line is fitted where α is 100,000 to 400,000 per cm. The index is at 1550 nm, from that spectrum alone. The index leaves out the defects' absorption, below the Tauc gap or under 0.25 eV in r²SCAN. A nearly gapless cell's index can be a fifth from the others'.", "check_against_measurements": {"summary": "Against measurements on chalcogenide films and glasses, this method's mean error, and its root-mean-square error in a change, were: density 3% low and 4% (32 cases, and 1 with no value); Young's modulus 14% low and 20% (32 cases); index 7% high and 11% (18 cases); dielectric constant κ 4% high and 24% (8 cases, and 2 with no value); Tauc gap 22% low and 29% (27 cases). Over amorphous materials of all sorts, they were 1% high and 2% for 50 bond lengths, and 1% high and 13% for 53 coordination numbers. Between like materials the Tauc gap did no better than predicting no change. There were too few cases to judge dielectric constant κ. No formation energy or thermal conductivity was compared.", "properties": {"density": {"bar": "met", "least_change_taken_as_resolved": "10%"}, "Young's modulus": {"bar": "missed, with an error in a change of 20%, against a bar of 13% and 44% for predicting no change", "least_change_taken_as_resolved": "22%"}, "refractive index": {"bar": "missed, with an error in a change of 11%, against a bar of 3.5% and 22% for predicting no change", "least_change_taken_as_resolved": "13%"}, "mean bond length": {"bar": "missed, with an error in a change of 2.7% among films, against a bar of 2% and 22% for predicting no change", "least_change_taken_as_resolved": "4%"}, "mean coordination number": {"bar": "missed, with an error in a change of 13% (15% among films), against a bar of 10% and 69% for predicting no change", "least_change_taken_as_resolved": "17%"}}, "failed": {"Tauc gap, between like materials": "an error in a change of 29%, against a bar of 9% and 24% for predicting no change"}}, "atoms_in_the_cell": {"Ge": 18, "Sb": 34, "Se": 25, "Te": 23}, "density_g_per_cm3": 5.569, "youngs_modulus_gpa": 27.542, "mean_coordination": 2.9, "mean_bond_length_angstrom": 2.745, "formation_energy_ev_per_atom": -0.036, "refractive_index": 4.827, "tauc_gap_ev": 0.583, "bulk_modulus_gpa": 22.09, "shear_modulus_gpa": 10.657, "hse06_gap_between_levels_at_gamma_ev": 0.911, "failures": ["It gave no response to a field. Its Born charges missed their sum rule by over 0.1 e an atom, as a stalled run's can, and it is left out."], "structure_from_the_learned_potential": {"cubic_cell_side_angstrom": 14.461, "positions_angstrom": {"Ge": [[10.333, 7.766, 3.381], [7.847, 11.491, 6.966], [7.497, 14.203, 4.987], [12.802, 8.852, 8.195], [4.337, 3.42, 13.597], [9.65, 8.215, 9.581], [4.732, 13.474, 9.1], [1.166, 7.406, 4.336], [5.791, 2.992, 2.643], [11.359, 3.596, 4.172], [0.673, 9.303, 12.972], [14.111, 12.753, 11.117], [6.651, 6.42, 9.959], [12.617, 7.591, 6.049], [5.048, 6.374, 11.97], [0.331, 0.23, 3.207], [13.822, 4.288, 4.534], [2.514, 11.32, 3.29]], "Sb": [[0.463, 7.718, 10.686], [4.097, 6.02, 5.259], [5.954, 10.454, 12.123], [4.597, 2.832, 10.495], [10.392, 11.74, 10.497], [8.428, 3.474, 3.085], [5.206, 0.601, 1.484], [13.191, 11.702, 4.583], [3.971, 0.134, 11.446], [11.918, 14.139, 9.054], [12.013, 7.368, 13.725], [4.831, 8.416, 2.598], [1.353, 4.98, 8.838], [6.789, 0.083, 12.073], [7.465, 8.451, 5.995], [3.958, 11.12, 14.191], [4.055, 14.43, 6.677], [7.01, 5.679, 5.388], [11.629, 11.793, 0.017], [13.159, 1.993, 7.88], [8.414, 5.55, 1.096], [11.259, 5.778, 1.605], [9.807, 4.545, 8.822], [7.377, 12.313, 13.864], [11.263, 1.204, 11.439], [1.852, 12.577, 7.373], [2.384, 2.757, 3.236], [0.563, 2.174, 12.276], [9.242, 0.645, 7.984], [13.695, 3.631, 14.458], [9.585, 1.717, 1.06], [2.978, 8.371, 13.893], [10.983, 12.789, 2.817], [2.971, 2.615, 8.072]], "Se": [[9.786, 13.187, 13.05], [1.38, 11.509, 12.48], [3.546, 8.233, 11.243], [7.05, 1.618, 6.273], [13.891, 5.637, 6.536], [10.337, 6.94, 5.711], [0.912, 2.632, 5.389], [4.541, 3.169, 4.759], [9.463, 13.105, 5.814], [1.569, 10.664, 5.48], [12.26, 7.34, 9.941], [5.646, 10.714, 1.784], [13.517, 9.206, 0.342], [14.235, 5.929, 13.349], [9.263, 9.643, 11.559], [3.67, 11.36, 8.925], [8.903, 6.105, 10.93], [2.172, 8.839, 2.402], [0.674, 5.414, 2.861], [0.542, 9.508, 8.755], [13.992, 14.035, 5.461], [13.298, 8.452, 3.954], [10.808, 2.707, 6.553], [7.845, 7.371, 2.893], [12.582, 10.882, 11.511]], "Te": [[10.956, 3.764, 13.655], [7.855, 13.994, 2.414], [1.289, 0.722, 9.249], [9.444, 10.365, 3.116], [9.56, 9.748, 0.325], [13.364, 14.359, 13.248], [2.439, 4.44, 11.46], [2.519, 1.518, 14.362], [7.418, 12.967, 9.235], [6.86, 2.252, 13.891], [6.681, 8.027, 13.373], [12.644, 3.514, 10.278], [4.695, 9.01, 5.427], [4.67, 4.96, 1.328], [6.917, 4.578, 8.032], [3.159, 14.385, 3.572], [5.694, 12.343, 5.407], [11.987, 1.425, 2.645], [8.643, 2.411, 10.288], [3.591, 6.515, 8.062], [10.999, 10.631, 7.747], [0.123, 12.136, 2.134], [6.839, 8.787, 8.747]]}}, "structure_relaxed_by_dft": {"cubic_cell_side_angstrom": 14.562, "positions_angstrom": {"Ge": [[10.373, 7.793, 3.376], [7.826, 11.562, 7.064], [7.581, 14.265, 5.022], [12.892, 8.806, 8.26], [4.382, 3.644, 13.665], [9.708, 8.234, 9.762], [4.803, 13.6, 9.1], [1.119, 7.498, 4.356], [5.839, 2.977, 2.688], [11.403, 3.681, 4.255], [0.627, 9.309, 12.997], [14.314, 12.829, 11.114], [6.677, 6.383, 10.03], [12.692, 7.626, 6.078], [5.083, 6.513, 12.106], [0.325, 0.142, 3.081], [13.891, 4.388, 4.463], [2.501, 11.258, 3.541]], "Sb": [[0.44, 7.635, 10.775], [4.105, 6.05, 5.439], [5.97, 10.665, 12.236], [4.598, 2.845, 10.56], [10.568, 11.76, 10.533], [8.456, 3.483, 3.097], [5.259, 0.576, 1.463], [13.33, 11.799, 4.685], [3.997, 0.12, 11.464], [11.994, 14.18, 9.083], [12.061, 7.394, 13.873], [4.914, 8.572, 2.427], [1.422, 4.919, 8.854], [6.837, 0.199, 12.101], [7.55, 8.471, 6.057], [3.872, 11.226, 14.252], [4.03, 14.525, 6.658], [6.989, 5.672, 5.523], [11.664, 11.985, 0.144], [13.294, 1.917, 7.896], [8.428, 5.581, 1.127], [11.314, 5.801, 1.626], [9.944, 4.576, 8.947], [7.427, 12.564, 13.945], [11.381, 1.182, 11.504], [1.85, 12.658, 7.444], [2.473, 2.873, 3.303], [0.561, 2.173, 12.401], [9.356, 0.655, 7.996], [13.735, 3.601, 0.009], [9.624, 1.761, 1.041], [2.996, 8.435, 13.947], [11.098, 12.992, 2.922], [3.044, 2.615, 8.082]], "Se": [[9.855, 13.26, 13.098], [1.483, 11.41, 12.261], [3.606, 8.369, 11.343], [7.191, 1.621, 6.234], [14.003, 5.69, 6.511], [10.443, 6.881, 5.689], [0.861, 2.709, 5.35], [4.636, 3.134, 4.82], [9.515, 13.12, 5.934], [1.407, 10.619, 5.654], [12.378, 7.304, 10.039], [5.524, 10.964, 1.816], [13.617, 9.239, 0.314], [14.19, 5.905, 13.358], [9.376, 9.737, 11.673], [3.722, 11.481, 8.998], [8.925, 6.057, 11.058], [2.218, 8.925, 2.43], [0.562, 5.603, 2.791], [0.551, 9.406, 8.826], [14.207, 14.167, 5.439], [13.375, 8.604, 4.024], [10.901, 2.689, 6.609], [7.922, 7.457, 2.897], [12.78, 10.966, 11.543]], "Te": [[10.969, 3.787, 13.789], [7.892, 14.084, 2.434], [1.327, 0.717, 9.297], [9.612, 10.475, 3.343], [9.563, 10.013, 0.573], [13.517, 14.423, 13.286], [2.465, 4.513, 11.493], [2.529, 1.805, 14.517], [7.497, 13.083, 9.323], [6.789, 2.288, 14.009], [6.763, 8.23, 13.444], [12.76, 3.456, 10.296], [4.782, 8.998, 5.321], [4.781, 5.042, 1.401], [7.028, 4.511, 8.1], [3.068, 0.013, 3.54], [5.695, 12.464, 5.48], [12.019, 1.537, 2.612], [8.735, 2.405, 10.351], [3.607, 6.607, 8.175], [10.982, 10.511, 7.844], [0.171, 12.064, 2.231], [6.954, 8.77, 8.807]]}}, "run_times": ["melt and quench on a learned NEP in LAMMPS, and an anneal on PET-MAD-S 1.6, 6 runs (100 atoms): 1,168 to 1,595 s each on 4 vCPUs (AMD EPYC).", "r²SCAN+rVV10 relaxation in VASP, 6 runs (100 atoms): 509 to 1,311 s each on 16 vCPUs (AMD EPYC).", "r²SCAN response to a field in VASP, 4 runs (100 atoms): 1,933 to 7,888 s each on 16 vCPUs (AMD EPYC, Intel Xeon).", "r²SCAN+rVV10 force constants in VASP, 2 runs (100 atoms): 671 to 776 s each on 16 vCPUs (AMD EPYC).", "r²SCAN+rVV10 elastic constants in VASP, 6 runs (100 atoms): 853 to 1,442 s each on 16 vCPUs (AMD EPYC, Intel Xeon).", "HSE06 levels in VASP, 4 runs (100 atoms): 168 to 261 s each on 16 vCPUs (AMD EPYC, Intel Xeon).", "r²SCAN optical spectrum in VASP, 4 runs (100 atoms): 392 to 793 s each on 16 vCPUs (AMD EPYC, Intel Xeon)."]}